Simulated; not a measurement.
{"formula": "Co3NbO8", "space_group": "Cc", "property": "effective masses", "method": {"name": "r²SCAN+U without spin–orbit coupling or phonons, as the bare bands' conductivity masses, averaged over each edge's carriers at 300 K", "program": "The DFT code and BoltzTraP2 26.3.1"}, "notes": ["A carrier's mass is the harmonic mean over directions.", "The distance to the next band is the least at one k-point, among the states within 0.1 eV of the edge.", "The moments are held in their order, which a real crystal may have lost at 300 K. Another order, even of nearly the same energy, can halve or double a heavy mass.", "Values are capped at 50 mₑ. A heavier mass is only rough, and the interpolation's noise can make it far too light.", "These masses can depend strongly on the U, and with the same U two codes differed by a quarter in one of our tests. Real carriers in such a crystal may hop as small polarons, which are left out.", "Coordinates of k are in the reciprocal axes of the conventional cell.", "The remaining notes are on the crystal's structure and ground state.", "In our tests on oxides, the gap in r²SCAN with a U missed measured ones by 0.5 eV on average, and was about as often too wide as too narrow.", "r²SCAN+U can choose the wrong magnetic order, or give one to a crystal that really has none."], "caution": "Some of these results are doubtful; see the notes after them.", "structure": {"cell": {"a": 5.659, "b": 9.698, "c": 9.093, "beta": 90.23}, "sites": [["Co", "4a", 0, 0.087, 0], ["Co", "4a", 0.0051, 0.4129, 0.5001], ["Co", "4a", 0.2516, 0.1656, 0.5022], ["Nb", "4a", 0.2451, 0.337, 0.7834], ["O", "4a", 0.0057, 0.0781, 0.3878], ["O", "4a", 0.0333, 0.2542, 0.6194], ["O", "4a", 0.2491, 0.1661, 0.8884], ["O", "4a", 0.2515, 0.3274, 0.3965], ["O", "4a", 0.2537, 0.0001, 0.5994], ["O", "4a", 0.2595, 0.481, 0.6147], ["O", "4a", 0.4788, 0.2575, 0.6152], ["O", "4a", 0.496, 0.0799, 0.3845]], "relaxed_in": "r²SCAN+U (U = 2.3 eV on Co)", "starting_structure": "a calculated one from the Materials Project"}, "values": {"electron_mass_mₑ": 7.1, "electron_masses_by_direction_mₑ": {"along b": 4.5, "at 2° from a": 5.2, "at 2° from the normal to the ab plane": "over 50"}, "electron_density_of_states_mass_mₑ": 8.4, "effective_density_of_conduction_states_at_300_K_per_cm3": 6.1e+20, "conduction_bottom_at": "zone-boundary point k = (0.5, 0.5, −0.5)", "distance_to_the_next_conduction_band_of_its_spin_eV": 0.08, "hole_mass_mₑ": 4.8, "hole_masses_by_direction_mₑ": {"at 12° from the normal to the bc plane": 3.2, "at 12° from c": 4.9, "along b": 9.2}, "hole_density_of_states_mass_mₑ": 6.8, "effective_density_of_valence_states_at_300_K_per_cm3": 4.4e+20, "valence_top_at": "near k = (0.59, 0.16, −0.05)", "distance_to_the_next_valence_band_of_its_spin_eV": 0.04}, "ground_state": {"method": "r²SCAN+U", "program": "dft", "energy_above_hull_meV_per_atom": 164, "magnetic_order": "antiferromagnetic"}, "notes_on_the_results": {"notes": ["Electrons, whose edge lies at the zone-boundary point k = (0.5, 0.5, −0.5): 4.55 mₑ along b, 5.24 at 2° from a and 99 at 2° from the normal to the ab plane, with a harmonic mean of 7.13. Their density-of-states mass, with all bands and valleys, is 8.39 mₑ. At the edge's own wavevector, the next band of its spin lies 0.11 eV higher. Among the states within 0.1 eV of the edge, that vertical distance falls to about 0.08 eV.", "The valence band comes within 0.02 eV of its top at a point near k = (0.59, 0.19, −0.04) too.", "HSE06 puts the conduction bottom at zone-boundary point k = (0.5, 0.5, 0), so the electrons' masses may differ from these.", "HSE06 puts the valence top at zone-boundary point k = (0.5, 0.5, 0), so the holes' masses may differ from these.", "The gap of these bands, 1.30 eV, is well under HSE06's, 2.23, but HSE06 can overstate the gaps of such compounds, so either may be the nearer."], "on_the_method": {"known_error": "We have no test on magnets or on bands as narrow as its electrons' and holes', whose masses depend strongly on the functional and the U, and whose real carriers often hop as small polarons."}}, "run_times": {"this_property": ["r²SCAN+U single point with band energies, 5 runs (24 atoms, 168 k-points, spin-polarised): from 74 s (bands at 1 k-point) to 3.8 min (bands at 320 k-points) on 16 vCPUs (AMD EPYC), summing to 12 min.", "BoltzTraP2, band interpolation and Boltzmann transport (24 atoms, 20 bands, 378 irreducible k-points): 9 s on 4 vCPUs (AMD EPYC).", "Together these used 3.3 vCPU-hours."]}}